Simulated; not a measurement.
{"film": "amorphous In–Ga–Zn oxide (In:Ga:Zn = 2:3:1)", "defect": "one added Cl", "series": "Added Cl atoms in amorphous In–Ga–Zn oxide (In:Ga:Zn = 2:3:1), from site to site", "method": "Plane-wave PAW DFT in our DFT code, at the one k-point (¼, ¼, ¼) and at the film's own fixed lattice. r²SCAN found the structures, with the middle of a smooth cutoff at 330 eV in the searches and then at 540 eV. HSE06, DD-PBE0 and HISS are single points at those structures, at 510 eV. DD-PBE0 has 1/ε∞ = 0.282 of exact exchange, by the film's calculated ε∞, and HISS is a double range-separated hybrid. An even number of electrons was relaxed without spin, and then tested for a lower magnetic state in r²SCAN, but not in the hybrids. \"HSE06, relaxed\" is no single point, but has each structure converged again in HSE06. At each charge DFT relaxed starting structures about the site. Where a first round of those gave a form of the wanted sort, with an even number of electrons, a learned potential proposed more. The lowest form of that sort was taken, which needn't be the lowest in the cell. Where hops were searched, it then settled, step by step, into any lower minimum that it reaches with its charge kept, either over less than 0.2 eV or, if that minimum is no hop away, by a way no higher than its lowest hop. The film wasn't annealed about it. Only the ion Cl⁻ was searched, between the film's atoms or in the place of an O that it pushes out. The first starts lay within about 3.5 Å of the chosen O, and were followed wherever they relaxed to. A formation energy has the Fermi level at the same method's conduction edge, counts Cl from ½Cl₂ at rest, and has Kumagai and Oba's correction for a charge's images. The edges are from a 2×2×2 mesh through Γ. Electrons that spread over more than a quarter of the atoms are the band's, and give no value. Atoms' charges and spins, lengths and harmonic wavenumbers are r²SCAN's, the last with all but the defect's own atoms held. A free energy adds the ideal gases, those atoms' modes and an O₂'s spin states, less the chosen O's three modes for each O of the film that those atoms include or replace, and no other change in the film's vibrations or edges. To see whether the glass itself had relaxed, each of r²SCAN's forms was undone and relaxed, which can miss a gain. A form one hop away wasn't, and may include one. It's the end of a hop that was recorded, and others may end lower. In, Ga and Zn count as bonded to O, F or N within 2.65, 2.35 and 2.5 Å, and to Cl within 0.35 more. Two anions are bonded within 2.1 Å, or 2.3 with Cl. A metal's count of O leaves out an added O₂. Its bond to O is broken or made if it passes that length by 0.15 Å on both sides. Coordinates are in Å from the middle of the defect's anions, or from the O that has most of a lone hole, as are a form's distances to the chosen site and to other forms. The film's change leaves out any atom that is added or taken out, with its bonds.", "film's_making": "The film is modelled by 8 cubic, periodic and stoichiometric cells of 174 atoms, with no surface and no hydrogen of their own. A learned potential cooled each from a melt, at 10 K/ps from 1,900 to 700 K, at no pressure. r²SCAN relaxed the cells to zero pressure, though a cube keeps a shear stress of about 1 GPa, and aged them: it put a vacancy (neutral, and +2) or a proton at each O, or a hydride beside each metal atom, relaxed, undid that and relaxed again, and kept any form that was over 0.04 eV lower with no O–O or metal–metal bond. A wider search can still find lower ones. A sputtered or ALD film isn't made so, and its structure may differ.", "known_errors": "At 30 sites of ten such defects in three compositions, r²SCAN's search was repeated with up to twice the starts and other random shakes. Of their 55 forms, 51 kept their energy within 0.05 eV. The other four differed by 0.3 to 0.5 eV (20 to 35% of r²SCAN's mean gap), two each way, so a search can miss a lower form. In cells four times as large, relaxed again in r²SCAN at the lower cutoff and with no new search, 55 formation energies moved by 0.13 eV, and 39 levels by 0.12 (root mean squares; both about 9% of that gap). Those of charged added O, of two holes and of two trapped electrons moved by up to 0.5. At the same structures, 16 r²SCAN levels differed in VASP by 0.04 eV, and 47 formation energies by 0.08 (root mean squares; 3 and 6% of that gap).", "lab_check": "No energy or level of this defect in an amorphous film was compared with a measurement, so those and their trends with composition are unchecked. In crystals, the enthalpies of making ZnCl₂, GaCl₃ and InCl₃ from their metals' oxides and Cl₂, with O₂ given off, were compared with measured ones, at 298 K and with r²SCAN's harmonic modes. HSE06's were 0.06 eV off for each Cl (a root mean square; 25% of these small enthalpies), within our bar of 0.2 eV, r²SCAN's 28%, DD-PBE0's 24% and HISS's 9%. HSE06's changes between metals were off by 12% of the measured changes, within our bar of 50%. None has dispersion, which would lower these open crystals, so errors may cancel there. HSE06's gap of amorphous InGaZnO₄ is 21% under measured ones, and DD-PBE0's and HISS's are 8 to 9% over.", "cell": {"atoms": "In24 Ga36 Zn12 O102", "side_Å": 12.98, "film's_density_g/cm³": 5.81}, "site": "cell 2, site 93, an O that was chosen at random, apart from its cell's others", "cell's_gap_eV": {"r²SCAN": 1.59, "HSE06": 2.67, "DD-PBE0": 3.68, "HISS": 3.64, "HSE06, relaxed": 2.68}, "calculated_static_permittivity_in_the_correction": 12.9, "charges": [{"charge": "−1", "starting_structures": "54", "it_is": "a chloride ion", "its_anions": [{"atom": "Cl", "its_metals_(and_how_many_O_each_has)": "In at 2.55 Å (4 O), In at 2.76 Å (5 O)", "Bader_charge_e": -0.69}], "from_the_chosen_site_Å": 4.47, "film's_change": {"furthest_move": "O by 2.27 Å", "move_over_0.5_Å": "6 O, 2 Ga and 2 In", "bonds_broken": "3 In–O, 4 Ga–O and 1 Zn–O", "bonds_made": "4 In–O, 3 Ga–O and 2 Zn–O"}, "atoms_within_3.5_Å_xyz": "Cl 0.00 0.00 0.00; In 1.12 -2.04 -1.05; Ga -2.68 0.02 -0.45; In -0.22 2.56 -1.02; Ga 0.21 1.53 2.46; O -2.24 1.78 -0.60; O 0.73 -0.15 2.84; O -2.51 -1.55 0.61; O 2.32 -0.47 -1.91; Ga 2.00 -1.20 2.06; O -0.07 1.23 -2.86; O 0.41 2.88 1.20; O 1.59 -2.62 0.90; O -2.37 -0.67 -2.14; O 3.22 -0.37 0.91; O 1.95 2.57 -1.12; O -0.84 -3.06 -1.31", "its_own_atoms'_wavenumbers_cm⁻¹": [243, 198, 166], "formation_energy_eV": {"r²SCAN": -0.77, "HSE06": -0.56, "DD-PBE0": -1.03, "HISS": -1.08, "HSE06, relaxed": -0.59}, "of_which_the_images'_correction_in_r²SCAN_eV": 0.07, "to_add_for_a_free_energy_eV": {"against": "1 bar of Cl₂"}}], "notes": ["At charge −1, this is the form into which it settled while its hops were searched, 0.02 eV under the first search's lowest in r²SCAN.", "At charge −1, the film doesn't go back once the defect is undone, but in r²SCAN stays 0.07 eV over where it began."], "note_on_the_runs": "A run of rough relaxations has up to four, with the time of all and the steps of the longest.", "run_times": ["rough r²SCAN relaxations of a search, in our DFT code, 20 runs (174 to 175 atoms): 63 to 1,394 s each on 4 vCPUs (AMD EPYC, Intel Xeon).", "relaxations with a learned potential, and not DFT (175 atoms): 6 s on one shared H100.", "r²SCAN relaxation and single point, in our DFT code, 5 runs (174 to 175 atoms): 200 to 386 s each on 8 vCPUs (AMD EPYC, Intel Xeon).", "single points in HSE06, DD-PBE0, HISS, with the search for lower states, in our DFT code, 2 runs (175 atoms): 43 to 49 s each on one H100.", "HSE06 relaxation and single point, in our DFT code, 2 runs (175 atoms): 24 to 35 s each on one H100.", "r²SCAN force constants by finite differences, in our DFT code, 3 runs (174 to 175 atoms): 187 to 276 s each on 8 vCPUs (AMD EPYC).", "the molecule Cl₂ in each method, with its modes, in our DFT code (2 atoms): 702 s on 8 vCPUs (Intel Xeon).", "single points in HSE06, DD-PBE0, HISS, with the search for lower states, in our DFT code (174 atoms): 1,868 s on 16 vCPUs (Intel Xeon).", "HSE06 relaxation and single point, in our DFT code (174 atoms): 1,232 s on 16 vCPUs (Intel Xeon).", "single points in r²SCAN, HSE06, DD-PBE0, HISS, with the search for lower states, in our DFT code (174 atoms): 2,889 s on 32 vCPUs (AMD EPYC).", "single points in HSE06, with the search for lower states, in our DFT code (174 atoms): 39 s on one H100."]}